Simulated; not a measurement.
{"formula": "Fe6NiP4", "space_group": "P-6m2", "property": "magnetic moments under pressure", "method": {"name": "r²SCAN, from cells of slightly less and more volume with the shape and atoms relaxed, at 0 K", "program": "dft", "known_error": "In our tests of r²SCAN on three strongly magnetic metals, the net moment's fall with pressure was within 12% of the measured one in two of them, but three times too small in YFe₂, and in 29 crystals whose d ln m/d ln V was 1 or more, another meta-GGA found no magnetic order in half, and typically differed by a factor of two in the rest."}, "notes": ["The remaining notes are on the crystal's structure and ground state.", "r²SCAN puts the magnetic metals Cr, Fe and Co too low in energy beside many of their compounds, so one that has been made can seem unstable, most of all where that element is among its competing phases.", "r²SCAN can give a metal moments that are too large, or that the real one lacks, and can choose the wrong order."], "caution": "The crystal's structure or ground state is in some doubt; see the notes after the results.", "values": {"log_moment_slope_with_log_volume": 2.21, "hydrostatic_bulk_modulus_GPa": 143}, "structure": {"cell": {"a": 6.764, "c": 3.165}, "sites": [["Fe", "3j", 0.5385, 0.4615, 0], ["Fe", "3k", 0.1972, 0.8028, 0.5], ["Ni", "1a", 0, 0, 0], ["P", "1c", "1/3", "2/3", 0], ["P", "3k", 0.8312, 0.1688, 0.5]], "relaxed_in": "r²SCAN", "starting_structure": "a calculated one from the Alexandria database"}, "ground_state": {"method": "r²SCAN", "program": "dft", "energy_above_hull_meV_per_atom": 107, "magnetic_order": "antiferromagnetic", "kind_of_order_is_decided_in_this_method": false}, "notes_on_the_results": {"notes": ["With 2% less and more volume (steps of 0.02 in ln V), and the shape and atoms relaxed, in the same magnetic order, the pressure changes by +3.25 and −2.45 GPa, which is a bulk modulus of 143 GPa. Each 1% of volume changes a by 0.22% and c by 0.56%.", "The integral of the spin density's size, which is 1.09 μB per atom, changes by −3.54% when squeezed and by +5.29% when stretched, so d ln m/d ln V is 2.21.", "The remaining notes are on the crystal's structure and ground state.", "The magnetic order is undecided, since the lowest states are too close to rank with confidence.", "In its magnetic order, a distortion strains the crystal by up to 0.6% and shifts atoms by up to 0.07 Å, which is averaged out in the structure that is given."]}, "run_times": {"this_property": ["r²SCAN relaxation in a fixed cell, 8 runs (22 atoms, 330 k-points, spin-polarised): from 76 s (2 steps) to 6.0 min (7 steps) on 16 vCPUs (Intel Xeon), summing to 31 min."]}}